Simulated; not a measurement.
{"formula": "Nb6Co7", "space_group": "R-3m", "property": "shifts of the vibrations at Γ with pressure", "method": {"name": "harmonic modes at Γ, from force constants by displacements in r²SCAN, in cells with 2% less and more volume, with the shape and atoms relaxed, in the same magnetic order", "program": "The DFT code, with our own scripts for the modes and their slopes", "known_error": "In our only test on a metal, Sb, the slope was nearly twice the measured one, while in 14 insulators without moments, half of 62 measured slopes, all under 10 cm⁻¹ per GPa, were met within 0.4."}, "notes": ["A Grüneisen parameter is −d ln ν/d ln V, and a slope is that times the frequency over the bulk modulus, both at zero pressure and 0 K.", "In our tests, two codes' Grüneisen parameters differed by up to 0.15 for lines above 170 cm⁻¹, and mostly by up to 0.4 for those from 90 to 150, and none under 90 was compared. For a line near 90 cm⁻¹ that pressure softens fast, they were −5.9 and −4.4.", "In our tests on 20 non-magnetic metals in r²SCAN, 1.5 times the k-points along each axis changed the highest line's Grüneisen parameter by 3% or less in 18, and by 10 and 14% in the other two.", "The k-points can move a metal's low modes far: in our tests a denser mesh raised one by half in one metal, and made a large imaginary one real in another.", "The remaining notes are on the crystal's structure and ground state.", "r²SCAN puts the magnetic metals Cr, Fe and Co too low in energy beside many of their compounds, so one that has been made can seem unstable, most of all where that element is among its competing phases.", "r²SCAN can give a metal moments that are too large, or that the real one lacks, and can choose the wrong order."], "caution": "Some of these results are doubtful; see the notes after them.", "values": {"highest_mode_slope_cm-1_per_GPa": 3.2, "highest_mode_gruneisen_parameter": 1.96, "least_gruneisen_parameter_of_modes_from_50_cm-1": 1.1, "modes": [{"frequency_cm-1": 84, "symmetry": "Eu", "allowed_in": "infrared", "gruneisen_parameter": 2.4, "slope_cm-1_per_GPa": 1.0, "kinetic_energy_and_motion": "Nb 92%"}, {"frequency_cm-1": 102, "symmetry": "Eg", "allowed_in": "Raman", "gruneisen_parameter": 1.1, "slope_cm-1_per_GPa": 0.6, "kinetic_energy_and_motion": "Co 67%, Nb 33%"}, {"frequency_cm-1": 127, "symmetry": "A1g", "allowed_in": "Raman", "gruneisen_parameter": 2.3, "slope_cm-1_per_GPa": 1.4, "kinetic_energy_and_motion": "Nb 89%"}, {"frequency_cm-1": 139, "symmetry": "A2u", "allowed_in": "infrared", "gruneisen_parameter": 2.3, "slope_cm-1_per_GPa": 1.6, "kinetic_energy_and_motion": "Nb 93%"}, {"frequency_cm-1": 143, "symmetry": "Eg", "allowed_in": "Raman", "gruneisen_parameter": 2.6, "slope_cm-1_per_GPa": 1.9, "kinetic_energy_and_motion": "Nb 76%, Co 24%"}, {"frequency_cm-1": 149, "symmetry": "Eu", "allowed_in": "infrared", "gruneisen_parameter": 1.5, "slope_cm-1_per_GPa": 1.2, "kinetic_energy_and_motion": "Co 60%, Nb 40%"}, {"frequency_cm-1": 153, "symmetry": "A1g", "allowed_in": "Raman", "gruneisen_parameter": 1.7, "slope_cm-1_per_GPa": 1.3, "kinetic_energy_and_motion": "Nb 98%"}, {"frequency_cm-1": 159, "symmetry": "Eu", "allowed_in": "infrared", "gruneisen_parameter": 2.1, "slope_cm-1_per_GPa": 1.7, "kinetic_energy_and_motion": "Nb 83%, Co 17%"}, {"frequency_cm-1": 163, "symmetry": "A1u", "allowed_in": "neither Raman nor infrared", "gruneisen_parameter": 1.1, "slope_cm-1_per_GPa": 0.9, "kinetic_energy_and_motion": "Co 100%"}, {"frequency_cm-1": 166, "symmetry": "A2g", "allowed_in": "neither Raman nor infrared", "gruneisen_parameter": 1.1, "slope_cm-1_per_GPa": 0.9, "kinetic_energy_and_motion": "Co 100%"}, {"frequency_cm-1": 168, "symmetry": "Eg", "allowed_in": "Raman", "gruneisen_parameter": 1.6, "slope_cm-1_per_GPa": 1.3, "kinetic_energy_and_motion": "Nb 73%, Co 27%"}, {"frequency_cm-1": 175, "symmetry": "Eu", "allowed_in": "infrared", "gruneisen_parameter": 1.3, "slope_cm-1_per_GPa": 1.1, "kinetic_energy_and_motion": "Co 91%"}, {"frequency_cm-1": 178, "symmetry": "A2u", "allowed_in": "infrared", "gruneisen_parameter": 1.96, "slope_cm-1_per_GPa": 1.8, "kinetic_energy_and_motion": "Nb 95%"}, {"frequency_cm-1": 184, "symmetry": "Eg", "allowed_in": "Raman", "gruneisen_parameter": 1.6, "slope_cm-1_per_GPa": 1.5, "kinetic_energy_and_motion": "Nb 61%, Co 39%"}, {"frequency_cm-1": 189, "symmetry": "A2u", "allowed_in": "infrared", "gruneisen_parameter": 1.78, "slope_cm-1_per_GPa": 1.7, "kinetic_energy_and_motion": "Co 59%, Nb 41%"}, {"frequency_cm-1": 204, "symmetry": "A1g", "allowed_in": "Raman", "gruneisen_parameter": 1.68, "slope_cm-1_per_GPa": 1.7, "kinetic_energy_and_motion": "Co 81%, Nb 19%"}, {"frequency_cm-1": 217, "symmetry": "Eg", "allowed_in": "Raman", "gruneisen_parameter": 1.91, "slope_cm-1_per_GPa": 2.1, "kinetic_energy_and_motion": "Co 59%, Nb 41%"}, {"frequency_cm-1": 238, "symmetry": "Eu", "allowed_in": "infrared", "gruneisen_parameter": 1.69, "slope_cm-1_per_GPa": 2.0, "kinetic_energy_and_motion": "Co 95%"}, {"frequency_cm-1": 240, "symmetry": "A1g", "allowed_in": "Raman", "gruneisen_parameter": 1.79, "slope_cm-1_per_GPa": 2.2, "kinetic_energy_and_motion": "Nb 93%"}, {"frequency_cm-1": 261, "symmetry": "A2u", "allowed_in": "infrared", "gruneisen_parameter": 1.95, "slope_cm-1_per_GPa": 2.6, "kinetic_energy_and_motion": "Co 87%"}, {"frequency_cm-1": 262, "symmetry": "Eg", "allowed_in": "Raman", "gruneisen_parameter": 1.92, "slope_cm-1_per_GPa": 2.5, "kinetic_energy_and_motion": "Co 84%, Nb 16%"}, {"frequency_cm-1": 265, "symmetry": "Eu", "allowed_in": "infrared", "gruneisen_parameter": 1.83, "slope_cm-1_per_GPa": 2.5, "kinetic_energy_and_motion": "Co 86%"}, {"frequency_cm-1": 314, "symmetry": "A1g", "allowed_in": "Raman", "gruneisen_parameter": 1.92, "slope_cm-1_per_GPa": 3.0, "kinetic_energy_and_motion": "Co 99%"}, {"frequency_cm-1": 321, "symmetry": "A2u", "allowed_in": "infrared", "gruneisen_parameter": 1.96, "slope_cm-1_per_GPa": 3.2, "kinetic_energy_and_motion": "Co 99%"}], "bulk_modulus_GPa": 199, "percent_change_of_axes_for_1_percent_of_volume": {"a": 0.33, "c": 0.35}}, "structure": {"cell": {"a": 4.857, "c": 26.464}, "sites": [["Nb", "6c", 0, 0, 0.1685], ["Nb", "6c", 0, 0, 0.3478], ["Nb", "6c", 0, 0, 0.451], ["Co", "3a", 0, 0, 0], ["Co", "18h", 0.1681, 0.8319, 0.925]], "relaxed_in": "r²SCAN", "starting_structure": "a calculated one from the Materials Project"}, "ground_state": {"method": "r²SCAN", "program": "dft", "energy_above_hull_meV_per_atom": 37, "magnetic_order": "antiferromagnetic", "kind_of_order_is_decided_in_this_method": false}, "notes_on_the_results": {"notes": ["If it's really a metal, free electrons largely hide the infrared lines.", "A separate calculation of its harmonic spectrum, by frozen waves, found no imaginary mode at its own wavevectors.", "The remaining notes are on the crystal's structure and ground state.", "The magnetic order is undecided, since the lowest states are too close to rank with confidence."]}, "run_times": {"this_property": ["r²SCAN relaxation in a fixed cell, 7 runs (26 atoms, 256 k-points, spin-polarised): from 46 s (2 steps) to 73 s (4 steps) on 16 vCPUs (AMD EPYC), summing to 6.8 min.", "r²SCAN finite-difference Γ-point phonons with their ground state, 3 runs (26 atoms, 256 k-points, spin-polarised): 1.7 to 2.1 h each on 16 vCPUs (AMD EPYC), summing to 5.5 h.", "Together these used 90 vCPU-hours."]}}